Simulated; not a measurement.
{"formula": "Ca3Al2N4", "space_group": "C2/c", "property": "electronic permittivity and Born charges", "method": {"name": "HSE06 perturbation theory, with the ions held, on the structure from r²SCAN", "program": "dft", "known_error": "In our tests of HSE06 on 19 crystals without moments, the electronic permittivity was typically 2% from the measured one, and at worst 35% too low."}, "notes": ["The indices and the reflectance, at normal incidence, hold well below the gap and above the vibrations, and the polarisability is by Clausius and Mossotti's relation. A single permittivity is a mean over directions, and the single index and the reflectance follow from the mean electronic permittivity. The principal indices are listed lowest first, and the birefringence is their spread.", "Tensors have x along a and y in the plane of a and b, and a Born tensor is that of the atom at its site's listed position, with a row for each direction of the field. An element's sites are numbered in the structure's order.", "The structure's stability wasn't tested in HSE06.", "The remaining notes are on the crystal's structure and ground state.", "The gap in r²SCAN is typically 20 to 30% too narrow, by our tests."], "caution": "Some of these results are doubtful; see the notes after them.", "values": {"electronic_permittivity": 4.79, "refractive_index": 2.19, "principal_refractive_indices": [2.169, 2.193, 2.204], "birefringence": 0.034, "reflectance_below_the_gap": 0.139, "electronic_polarisability_Å3_per_formula_unit": 15.9, "electronic_permittivity_tensor": [[4.8, 0, 0.02], [0, 4.86, 0], [0.02, 0, 4.71]], "born_charges_e": [{"site": "Ca1", "mean": 2.24, "tensor": [[2.62, 0, -0.05], [0, 1.94, 0], [0.04, 0, 2.17]]}, {"site": "Ca2", "mean": 2.35, "tensor": [[2.35, 0.19, -0.02], [0.15, 2.47, -0.08], [0.02, -0.06, 2.23]]}, {"site": "Al", "mean": 2.29, "tensor": [[2.05, 0.14, 0.1], [0.2, 2.54, 0.16], [0.01, 0.1, 2.28]]}, {"site": "N1", "mean": -2.86, "tensor": [[-3.13, 0, 0.07], [0, -2.97, -0.11], [0.05, -0.12, -2.46]]}, {"site": "N2", "mean": -2.91, "tensor": [[-2.59, -0.01, -0.13], [0.01, -3.0, -0.28], [-0.1, -0.31, -3.13]]}]}, "structure": {"cell": {"a": 10.553, "b": 8.231, "c": 5.494, "beta": 92.14}, "sites": [["Ca", "4e", 0, 0.1012, 0.25], ["Ca", "8f", 0.1156, 0.3619, 0.5458], ["Al", "8f", 0.2048, 0.1187, 0.912], ["N", "8f", 0.1221, 0.319, 0.0194], ["N", "8f", 0.1632, 0.0734, 0.5816]], "relaxed_in": "r²SCAN", "starting_structure": "a measured one from the Crystallography Open Database"}, "ground_state": {"method": "r²SCAN", "program": "dft", "energy_above_hull_meV_per_atom": 0, "magnetic_order": "none"}, "notes_on_the_results": {"notes": ["The field's k-mesh was a little too coarse. So HSE06's response is corrected by two thirds of the change that r²SCAN shows from that mesh to a converged one, since HSE06's electronic permittivity changed by about that share in our tests. Uncorrected, the mean electronic permittivity is 4.75."]}, "run_times": {"this_property": ["HSE06 single point (18 atoms, 24 k-points): 43 s on 16 vCPUs (AMD EPYC).", "HSE06 DFPT permittivity and Born charges with their ground state (18 atoms, 24 k-points): 9.5 min on 16 vCPUs (AMD EPYC).", "r²SCAN DFPT permittivity and Born charges with their ground state, 2 runs (18 atoms): 38 s (24 k-points) and 3.1 min (72 k-points, 288-point k-mesh for the field's response in a reduced basis) on 16 vCPUs (AMD EPYC).", "Together these used 3.7 vCPU-hours."]}}